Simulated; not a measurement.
{"subject": "Diffusion of one Nb adatom on fcc Co(111)", "series": ["Adatoms on fcc Co(111), in which the adatom changes", "Nb adatoms on metals' close-packed faces, in which the substrate's metal changes"], "substrate": "The cell has Co₆₄ and one adatom, in 10.06 × 10.06 Å at 60°, and is 21.9 Å high. It was cut from the fcc crystal (a = 3.557 Å in RPBE), with close-packed rows along x, and its lowest 32 atoms are held. In RPBE the slab's moments of over 0.3 μB are all parallel. The clean slab was relaxed in each semilocal method, also from one random shake, which found nothing lower by over 0.02 eV. No other reconstruction was tried, whatever the real face does.", "method": {"RPBE": "Plane-wave PAW in the DFT code, with a cutoff of 420 eV (the middle of a smooth one), 3 × 3 k-points centred on Γ, Gaussian smearing of 0.15 eV extrapolated to zero, and a dipole correction. Spin is collinear, with a free moment. Each site and saddle is converged to 0.03 eV/Å on DFT's own forces, and each saddle's DFT curvature along its path is negative or nearly zero, unless a doubt says otherwise. Forces had an SCF tolerance of 1e-6 eV an atom, which is looser than the default. Each energy had the default, and the program's search for lower electronic states. In a magnetic slab that search keeps the order of the slab's moments.", "r²SCAN+rVV10": "Converged in the same way at its own lattice constant (-1.5%), with a cutoff of 510 eV. Its points began at RPBE's, and it had no search of its own for other sites or paths.", "search": "The learned potential PET-OMat-S v1.0.0, corrected to this case's 11 RPBE points, proposed the structures. From 6 unlike places it found 2 sites and traced 2 paths between sites, and 4 exchanges with one surface atom, of which DFT followed the lowest if it came within about 0.6 eV of the hops. Every energy here is DFT's, but which sites a saddle joins, and the stability of each point in other directions, rest on that corrected potential. An exchange that DFT didn't follow can still end far below the adatom's lowest site.", "left_out": "The energies have no zero-point or thermal part, and no spin–orbit coupling. The cell is neutral, and the surface has no defects but those named."}, "known_errors": ["Against 87 measured barriers on flat faces, mostly of metals, r²SCAN+rVV10's median error is 26% (0.08 eV), more often too high than too low, which misses our mark of 20%. Between cases that share an adatom or a substrate and differ by over 0.1 eV, it has the right order in 169 of 186 pairs, with a mean error of 47% of the mean difference. The measurements have errors too, and those of different laboratories sometimes differ severalfold. On the 67 that all three have, the median errors are 25% in r²SCAN+rVV10, 26% in PBEsol and 19% in RPBE.", "Against 26 measured adsorption energies of metal atoms, nearly all on metals, r²SCAN+rVV10's median error is 26% (0.53 eV; always guessing the measured median gives 15%), and it binds too strongly in 21. That misses our mark of 10%.", "A harder search from other starts, begun on another potential, was made for 24 random cases of this sort. It changed none of 31 barriers by over 0.03 eV, and 2 more had a value in only one of the searches. Rearranged structures are only met by chance, and it met one over 0.1 eV below the usual search's lowest in 1 of those cases. In one its lowest site was 1.6 eV (20%) higher.", "In 15 random cases on flat metals, two more layers with a finer k-mesh and more vacuum changed barriers by a mean of 0.01 eV (2% of their mean size) and at most 0.03 eV, and adsorption energies by a mean of 0.04 eV (1% or less of their mean size) and at most 0.14 eV. In 1 case the larger cell gave no barrier. In one more the two cells' lowest sites were unlike structures, 2.8 eV apart.", "In 11 random cases on flat metals, a wider cell changed barriers by a mean of 0.01 eV (3% of their mean size) and at most 0.07 eV, and adsorption energies by a mean of 0.04 eV (1% of their mean size) and at most 0.11 eV. In one more the two cells' lowest sites were unlike structures, 1.1 eV apart."], "meanings": "An adsorption energy is from the clean slab and the free atom, and is negative where the atom binds. A barrier for hopping is the highest saddle on the lowest route that was found from the adatom's lowest site to a copy of it, less that site's energy. A structure counts as rearranged, and not as a site, if an atom of the slab has left its place, or if the adatom lies over 2 Å below where it would touch the slab from above (by covalent radii).", "energies_eV": {"barrier for hopping, in the easiest direction": {"RPBE": 0.284, "r²SCAN+rVV10": 0.192}, "adsorption energy": {"RPBE": -5.361, "r²SCAN+rVV10": -5.709}}, "rates_per_second": {"about": "At 25, 100, 250 and 400 °C, for crossing one copy of that saddle from the site that its barrier counts from, by transition-state theory with no tunnelling or recrossing. Every method takes RPBE's prefactors, which treat the adatom alone, on a held slab, as a quantum harmonic oscillator. The prefactors haven't been checked against measurements, and an error of 0.1 eV in a barrier changes a rate 49-fold at 25 °C and 5.6-fold at 400 °C.", "hopping, in the easiest direction": {"prefactor": "2.8e12, 2.8e12, 2.8e12, 2.8e12 (from vibrations of 2.7, 2.7 and 6.5 THz at the site, and 2.8 and 6.2 THz across the saddle)", "RPBE": "4.4e7, 4.1e8, 5.1e9, 2.1e10", "r²SCAN+rVV10": "1.6e9, 7.1e9, 3.9e10, 1.0e11"}}, "routes_in_RPBE": {"barrier for hopping, in the easiest direction": "Routes of this height span the whole plane. On the corrected potential one of them has 2 moves, of 1.4 and 1.5 Å, and advances by (1.2, -2.2) Å."}, "sites_and_saddles_in_RPBE": {"lowest site": {"place": "an hcp hollow (above an atom of the second layer)", "nearest_neighbours_A": "3 Co at 2.27", "height_over_the_clean_slab's_outermost_atom_A": 1.69, "most_displaced_atom_of_the_slab": "Co, by 0.08 Å", "adatom's_Bader_charge_e": 0.71, "adatom's_Hirshfeld_moment_muB_along_the_top_layer's": -0.99, "change_in_the_work_function_eV": -0.97, "atoms_around_the_adatom_A": "Nb 0.00 0.00 0.00; Co 1.33 0.77 -1.67; Co -1.33 0.77 -1.67; Co 0.00 -1.54 -1.67; Co 0.00 2.88 -1.64; Co -2.50 -1.44 -1.64; Co 2.50 -1.44 -1.64; Co 0.00 0.00 -3.66; Co 2.52 2.91 -1.68; Co -2.52 2.91 -1.68; Co -3.78 0.73 -1.68; Co 3.78 0.73 -1.68"}, "saddle of the hop": {"energy_over_the_lowest_site_eV": 0.284, "place": "0.3 Å from an fcc hollow (above no atom of the second layer)", "nearest_neighbours_A": "2 Co at 2.24, 1 Co at 2.42", "height_over_the_clean_slab's_outermost_atom_A": 1.74, "most_displaced_atom_of_the_slab": "Co, by 0.09 Å", "adatom's_Bader_charge_e": 0.69, "adatom's_Hirshfeld_moment_muB_along_the_top_layer's": -1.06, "change_in_the_work_function_eV": -1.0, "adatom's_rough_share_of_the_motion_along_the_path": 0.9, "atoms_around_the_adatom_A": "Nb 0.00 0.00 0.00; Co 0.30 1.38 -1.73; Co -1.05 -0.95 -1.73; Co 1.53 -0.88 -1.66; Co -2.23 1.29 -1.68; Co 2.78 1.30 -1.70; Co 0.26 -3.05 -1.70; Co -1.01 0.58 -3.72; Co -1.00 3.48 -1.73; Co -3.51 -0.88 -1.73; Co 1.53 0.57 -3.72; Co 0.27 -1.61 -3.72; Co 1.52 3.48 -1.73; Co -2.26 -3.06 -1.73"}, "other site 1": {"energy_over_the_lowest_site_eV": 0.275, "place": "an fcc hollow (above no atom of the second layer)", "nearest_neighbours_A": "2 Co at 2.28, 1 Co at 2.29", "height_over_the_clean_slab's_outermost_atom_A": 1.74, "most_displaced_atom_of_the_slab": "Co, by 0.07 Å", "adatom's_Bader_charge_e": 0.7, "adatom's_Hirshfeld_moment_muB_along_the_top_layer's": -1.05, "change_in_the_work_function_eV": -1.0, "atoms_around_the_adatom_A": "Nb 0.00 0.00 0.00; Co 1.31 -0.74 -1.71; Co -1.32 -0.74 -1.71; Co -0.01 1.53 -1.71; Co -0.01 -2.87 -1.70; Co 2.50 1.46 -1.70; Co -2.51 1.47 -1.70; Co -0.01 -1.44 -3.72; Co 1.26 0.75 -3.72; Co -1.27 0.75 -3.72; Co 2.51 -2.88 -1.73"}}, "clean_surface": {"work_function_eV": {"RPBE": 4.82, "r²SCAN+rVV10": 5.2}, "top_layer's_d_band_centre_from_the_Fermi_level_eV": {"RPBE": {"Co": -1.34}}, "largest_Hirshfeld_moment_of_an_atom_muB": {"RPBE": 1.76, "r²SCAN+rVV10": 1.86}}, "free_atom": {"moment_muB": {"RPBE": 5.0, "r²SCAN+rVV10": 5.0}}, "run_times": ["r²SCAN+rVV10 relaxation of a bulk metal in the DFT code (1 atoms): 13 s on 8 vCPUs (AMD EPYC).", "r²SCAN+rVV10 relaxation of a clean slab (64 atoms): 470 s on 16 vCPUs (AMD EPYC).", "RPBE relaxation of a bulk metal in the DFT code (1 atoms): 6 s on 8 vCPUs (AMD EPYC).", "RPBE relaxation of a clean slab, 2 runs (64 atoms): 52 to 285 s each on 16 vCPUs (Intel Xeon).", "search for sites and paths on the learned potential PET-OMat-S v1.0.0 (65 atoms): 210 s on 8 vCPUs (AMD EPYC).", "RPBE single points that steer the search in the DFT code, 2 runs (65 atoms): 27 to 32 s each on one H100.", "search for sites and paths on the learned potential PET-OMat-S v1.0.0, corrected to the DFT points so far, 2 runs (65 atoms): 73 to 174 s each on 8 vCPUs (AMD EPYC, Intel Xeon).", "RPBE points that settle a minimum, and its search for lower states, in the DFT code, 2 runs (65 atoms): 31 to 34 s each on one H100.", "RPBE points that settle a saddle, and its search for lower states, in the DFT code (65 atoms): 36 s on one H100.", "RPBE single point of a clean slab, with the search for lower states, in the DFT code (64 atoms): 154 s on 16 vCPUs (AMD EPYC).", "RPBE states of a free atom in the DFT code (1 atoms): 17 s on 8 vCPUs (AMD EPYC).", "RPBE single points for the adatom's vibrations in the DFT code, 2 runs (65 atoms): 35 s each on one H100.", "r²SCAN+rVV10 single point of a clean slab, with the search for lower states, in the DFT code (64 atoms): 532 s on 16 vCPUs (Intel Xeon).", "r²SCAN+rVV10 states of a free atom in the DFT code (1 atoms): 89 s on 8 vCPUs (AMD EPYC).", "r²SCAN+rVV10 points that settle a minimum, and its search for lower states, in the DFT code, 2 runs (65 atoms): 43 to 48 s each on one H100.", "r²SCAN+rVV10 points that settle a saddle, and its search for lower states, in the DFT code (65 atoms): 61 s on one H100."]}